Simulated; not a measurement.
{"formula": "In5As3S3", "space_group": "Pmm2", "property": "band gap", "method": {"name": "HSE06, without phonons or spin–orbit coupling, but for the values that name the coupling", "program": "dft", "known_error": "In our tests on 150 semiconductors to which it gave 1 to 4 eV, HSE06 missed the measured gap by 0.3 eV on average, and was up to about 1 eV too narrow in ionic ones."}, "notes": ["Coordinates of k are in the reciprocal axes of the conventional cell."], "structure": {"cell": {"a": 4.167, "b": 12.451, "c": 5.933}, "sites": [["In", "1a", 0, 0, 0], ["In", "2g", 0, 0.3485, 0.0274], ["In", "2h", 0.5, 0.1768, 0.5052], ["As", "1c", 0.5, 0, 0.2634], ["As", "2g", 0, 0.1779, 0.7669], ["S", "1b", 0, 0.5, 0.7775], ["S", "2h", 0.5, 0.3461, 0.2776]], "relaxed_in": "r²SCAN+rVV10", "starting_structure": "a calculated one, made by putting other elements into a structure from the Materials Project or the Crystallography Open Database and relaxing it with the learned potential PET-OMat"}, "values": {"band_gap_eV": 1.0, "gap_type": "direct", "valence_top_at": "Γ", "conduction_bottom_at": "Γ", "least_direct_gap_eV": 1.0, "band_gap_with_spin_orbit_eV": 0.98}, "ground_state": {"method": "r²SCAN+rVV10", "program": "dft", "energy_above_hull_meV_per_atom": 55, "band_gap_eV": 0.64, "magnetic_order": "none"}, "notes_on_the_results": {"notes": ["The valence bands are as high at the zone-boundary point k = (0, 0.5, 0), to within 0.01 eV.", "The gap with spin–orbit coupling is HSE06's, less the 0.02 eV that the coupling takes from the gap in r²SCAN on this structure."]}, "run_times": {"this_property": ["HSE06 single point with band energies (11 atoms, 64 k-points, bands at 1 k-point): 29 s on 16 vCPUs (AMD EPYC).", "r²SCAN single point, 2 runs (11 atoms): 13 s (32 k-points) and 29 s (150 k-points) on 4 vCPUs (AMD EPYC).", "r²SCAN single point with band energies (11 atoms, 72 k-points, bands at 111 k-points): 17 s on 16 vCPUs (AMD EPYC).", "r²SCAN single point with band energies (11 atoms, 72 k-points, bands at 15 k-points): 14 s on 4 vCPUs (AMD EPYC).", "r²SCAN+SOC single point with band energies (11 atoms, 60 k-points, with a search for the band edges over many further k-points): 55 s on 16 vCPUs (AMD EPYC).", "Together these used 31 vCPU-minutes.", "Of these, the runs added for a study of the band edges with spin–orbit coupling (methods run: r²SCAN, r²SCAN+SOC) used 23 vCPU-minutes.", "A calculation may also rest on runs that weren't added for it."]}}